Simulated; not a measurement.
{"formula": "BeH2", "space_group": "Ibam", "property": "the formation energy and the cohesive energy", "method": {"name": "the RPA on formation and cohesion, starting from the crystal as relaxed in r²SCAN", "program": "VASP 6.6.1", "as_run": ["VASP calculated the energy by the RPA, with exact exchange, on r²SCAN's orbitals, for the structure that r²SCAN relaxed, and moved no atom."], "by_quantity": ["formation energy, cohesive energy: RPA"], "in_general": "Exact exchange plus correlation in the random-phase approximation (RPA), on r²SCAN's orbitals, for the relaxed crystal, its elements and most free atoms, without vibrations. It takes metals and magnets. In our tests it missed 41 measured formation enthalpies by 0.05 eV per atom on average, and r²SCAN by 0.07. Twelve light insulators' cohesive energies were 0.1 to 0.4 eV per atom below the measurements in Goldzak et al. (2022). VASP gives the exchange and correlation energies. In a second check, our DFT code repeats them for the crystal and most elements, but no free atom. Our own scripts combine and extrapolate runs with several cutoffs, k-meshes, boxes and frozen cores.", "caveats": ["The error is judged from the changes with the k-mesh and from tests against a second program. The cohesive energy's error also has an allowance for the free atoms, which is largest, and partly a guess, for an open d shell. Both errors leave out the RPA's own error.", "The RPA's orbitals, r²SCAN's and not PBEsol's, were chosen here partly because they matched measured energies and volumes slightly better, in tests that may have included this crystal."]}, "notes": ["VASP calculated the energy by the RPA, with exact exchange, on r²SCAN's orbitals, for the structure that r²SCAN relaxed, and moved no atom.", "The error is judged from the changes with the k-mesh and from tests against a second program. The cohesive energy's error also has an allowance for the free atoms, which is largest, and partly a guess, for an open d shell. Both errors leave out the RPA's own error. Between two forms of one formula the elements cancel, which usually leaves an error of 0.01 to 0.025 eV per atom. The calculations went as far as 32 k-points for BeH₂."], "structure": {"cell": {"a": 4.102, "b": 8.953, "c": 7.635}, "sites": [["Be", "4a", 0, 0, 0.25], ["Be", "8j", 0.1225, 0.1681, 0], ["H", "8j", 0.2228, 0.8109, 0], ["H", "16k", 0.2252, 0.0883, 0.1518]], "relaxed_in": "r²SCAN", "starting_structure": "a measured one from the Crystallography Open Database"}, "values": {"formation_energy_by_the_RPA_in_eV_per_atom": -0.13, "cohesive_energy_by_the_RPA_in_eV_per_atom": 2.74}, "notes_on_the_results": {"notes": ["Formation energy by the RPA: −0.13 ± 0.03 eV per atom, from hcp Be (space group P6_3/mmc) and H₂ molecules, whose energies were found beforehand. Solid Be is as r²SCAN+rVV10 relaxed it.", "r²SCAN itself gives a formation energy of −0.090 eV per atom.", "Cohesive energy by the RPA: 2.74 ± 0.05 eV per atom, from free atoms, without zero-point motion. For comparison, it gives 3.19 for hcp Be and 2.32 for H₂ molecules, in eV per atom.", "r²SCAN itself gives a cohesive energy of 2.91 eV per atom. On the same structure as the RPA, exact exchange alone gives 2.2 eV per atom."], "on_the_method": {"uncertainty_of_the_calculation": {"formation energy": "0.03 eV per atom", "cohesive energy": "0.05 eV per atom"}}}, "run_times": {"this_calculation": ["Choice of k-meshes: 2 s on 4 vCPUs (Intel Xeon).", "VASP, r²SCAN ground state, 4 runs (18 atoms): from 22 s (4 k-points) to 2.5 min (864 k-points) on 16 vCPUs, summing to 3.8 min.", "VASP, RPA@r²SCAN total energy with its ground state (18 atoms, 4 k-points, 640 eV cutoff, all bands, 427 eV response cutoff): 16 min on 32 vCPUs (Intel Xeon).", "VASP, RPA@r²SCAN total energy at reduced cutoffs with its ground state, 3 runs (18 atoms, 480 eV cutoff, bands to 220 eV, 150 eV response cutoff): from 77 s (4 k-points) to 9.5 min (32 k-points) on 16 vCPUs, summing to 15 min.", "Together these used 14 vCPU-hours."]}}